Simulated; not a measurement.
{"formula": "Pd6Cu5Ge", "space_group": "Cmmm", "property": "relaxed structure and formation energy", "method": {"name": "r²SCAN", "program": "dft", "known_error": "On alloys and other crystals with few anions or none in our tests, it missed measured formation enthalpies by 0.05 eV per atom and volumes by 1.5% on average. Its competing phases and elements may have used any of our builds. Put on one zero, their energies agreed within 0.13 meV per atom in nine of ten, but about one magnetic run in fifty ended in another state."}, "notes": ["A learned potential took the relaxation's first steps, and DFT finished it. No distortion of lower symmetry was looked for, except any that an order of spins or orbitals brings, so the crystal may be unstable against one.", "The hull is built from a list of measured and predicted phases of these elements, in the same method. Most of those were relaxed by a learned potential and then loosely by DFT, which in a few left the potential's cell as it was.", "In our tests the cohesive energies of 22 transition metals missed by 0.4 eV per atom on average, and a compound carries its elements' errors in proportion.", "The states at the Fermi level are averaged over about 0.1 eV.", "A label such as Pd1 counts that element's sites, in the structure's order.", "The formation energy is relative to fcc Pd (ferromagnetic in r²SCAN, unlike the real metal; the moments lower that metal by about 10 meV per Pd atom), fcc Cu and diamond Ge.", "Our list of phases has no other structure of this formula, so none was compared."], "values": {"formation_energy_eV_per_atom": -0.249, "energy_above_hull_meV_per_atom": 0, "cohesive_energy_eV_per_atom": 4.24, "band_gap_eV": 0.0, "states_at_fermi_level_per_eV_per_atom": 0.19, "unenhanced_sommerfeld_coefficient_mJ_per_K2_per_mol_of_atoms": 0.45, "density_g_per_cm3": 10.64, "volume_Å3_per_atom": 13.38, "magnetic_order": "none", "dimensions_of_bonding": 3, "is_polar": false, "nearest_neighbours_Å": {"Pd–Ge": 2.54, "Pd–Cu": 2.55}, "neighbours": {"Pd1": "2 Ge at 2.57 Å, 6 Cu (2 at 2.61, 2 at 2.63 and 2 at 2.64 Å) and 6 Pd (1 at 2.90, 4 at 2.96 and 1 at 3.05 Å)", "Pd2": "1 Ge at 2.54 Å, 7 Cu at 2.55 to 2.61 Å and 6 Pd (3 at 2.96, 1 at 2.99 and 2 at 3.07 Å)", "Cu1": "8 Pd (4 at 2.55 and 4 at 2.61 Å), 2 Ge at 2.98 Å and 4 Cu at 3.02 Å", "Cu2": "8 Pd (4 at 2.60, 2 at 2.61 and 2 at 2.63 Å) and 6 Cu (2 at 2.96, 2 at 2.98 and 2 at 3.02 Å)", "Cu3": "8 Pd (2 at 2.55, 4 at 2.59 and 2 at 2.64 Å) and 4 Cu (2 at 2.88 and 2 at 2.98 Å)", "Ge": "8 Pd (4 at 2.54 and 4 at 2.57 Å) and 6 Cu (2 at 2.98 and 4 at 3.06 Å)"}, "lowest_mixture_of_other_formulas": [{"formula": "Pd3Cu4", "space_group": "R-3", "share_of_atoms": 0.598, "formation_energy_eV_per_atom": -0.121, "structure_is_from": "Alexandria"}, {"formula": "Pd21Ge8", "space_group": "I4_1/a", "share_of_atoms": 0.302, "formation_energy_eV_per_atom": -0.468, "structure_is_from": "the Materials Project"}, {"formula": "PdCu3", "space_group": "P4/mmm", "share_of_atoms": 0.1, "formation_energy_eV_per_atom": -0.102, "structure_is_from": "the Materials Project"}], "energy_above_that_mixture_meV_per_atom": -25}, "structure": {"cell": {"a": 4.243, "b": 12.709, "c": 5.953}, "sites": [["Pd", "4k", 0, 0, 0.2561], ["Pd", "8n", 0, 0.3373, 0.2511], ["Cu", "2b", 0.5, 0, 0], ["Cu", "4i", 0, 0.1688, 0], ["Cu", "4j", 0, 0.1736, 0.5], ["Ge", "2c", 0.5, 0, 0.5]], "relaxed_in": "r²SCAN", "before_relaxation": {"source": "a calculated one from the Open Quantum Materials Database", "space_group": "Cmmm", "cell": {"a": 4.307, "b": 12.899, "c": 6.013}, "sites": [["Pd", "4k", 0, 0, 0.2563], ["Pd", "8n", 0, 0.3376, 0.2512], ["Cu", "2b", 0.5, 0, 0], ["Cu", "4i", 0, 0.1689, 0], ["Cu", "4j", 0, 0.1739, 0.5], ["Ge", "2c", 0.5, 0, 0.5]]}}, "notes_on_the_results": {"notes": ["The relaxed crystal is itself among the listed phases, one from OQMD.", "No lower state came from starting with parallel spins."]}, "run_times": {"relaxation_and_ground_state": ["The learned potential PET-MAD, first guess at the structure, which DFT may not use (12 atoms): 8 s on 4 vCPUs (AMD EPYC).", "r²SCAN single point, 5 runs (12 atoms): from 17 s (72 k-points, spin-polarised) to 41 s (540 k-points) on 4 vCPUs (AMD EPYC), summing to 2.2 min.", "r²SCAN relaxation (12 atoms, 216 k-points, 5 steps): 12 s on 16 vCPUs (AMD EPYC).", "r²SCAN single point with band energies (12 atoms, 270 k-points, bands at 244 k-points): 19 s on 16 vCPUs (AMD EPYC).", "Together these used 17 vCPU-minutes."]}}